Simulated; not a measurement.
{"formula": "SnO", "space_group": "Pca2_1", "property": "effective masses", "method": {"name": "r²SCAN+rVV10 without spin–orbit coupling or phonons, as the bare bands' conductivity masses, averaged over each edge's carriers at 300 K", "program": "Our DFT code and BoltzTraP2 26.3.1", "known_error": "In our tests against HSE06 with spin–orbit coupling, r²SCAN's mean masses were 8% off for the electrons of 12 semiconductors and 13% off for the holes of nine, which were mostly too light."}, "notes": ["The layers lie in the ac plane.", "A carrier's mass is the harmonic mean over directions.", "The distance to the next band is the least at one k-point, among the states within 0.1 eV of the edge.", "Spin–orbit coupling on its heavy atoms can change the masses markedly.", "Coordinates of k are in the reciprocal axes of the conventional cell.", "The remaining notes are on the crystal's structure and ground state.", "The gap in r²SCAN+rVV10 is typically 20 to 30% too narrow, by our tests."], "caution": "The crystal's structure or ground state is in some doubt; see the notes after the results.", "structure": {"cell": {"a": 5.343, "b": 5.617, "c": 5.07}, "sites": [["Sn", "4a", 0.0211, 0.2296, 0], ["O", "4a", 0.1267, 0.1008, 0.3729]], "relaxed_in": "r²SCAN+rVV10", "starting_structure": "a calculated one from the Alexandria database"}, "values": {"electron_mass_mₑ": 0.53, "electron_masses_by_direction_mₑ": {"along c": 0.42, "along a": 0.6, "along b": 0.63}, "electron_mass_within_layers_mₑ": 0.5, "electron_density_of_states_mass_mₑ": 1.4, "effective_density_of_conduction_states_at_300_K_per_cm3": 4.2e+19, "conduction_bottom_at": "near k = (0.41, 0.5, 0.34)", "distance_to_the_next_conduction_band_eV": 0.0, "hole_mass_mₑ": 0.95, "hole_masses_by_direction_mₑ": {"along b": 0.61, "along a": 1.3, "along c": 1.4}, "hole_mass_within_layers_mₑ": 1.3, "hole_density_of_states_mass_mₑ": 1.5, "effective_density_of_valence_states_at_300_K_per_cm3": 4.6e+19, "valence_top_at": "near k = (0.16, 0, 0)", "distance_to_the_next_valence_band_eV": 0.68}, "ground_state": {"method": "r²SCAN+rVV10", "program": "our DFT code", "energy_above_hull_meV_per_atom": 59, "magnetic_order": "none"}, "repeats": [{"of": "a calculation of effective masses", "report": ["Carrier masses, on the structure that our DFT code relaxed, by BoltzTraP2 on VASP's bands in r²SCAN+rVV10 without spin–orbit coupling, whose gap is 1.87 eV. They are averaged over the carriers in all of a band edge's valleys at 300 K, with one relaxation time. Below, k is in the reciprocal axes of the conventional cell.", "Electrons, whose edge lies at a point near k = (0.41, 0.5, 0.34): 0.42 mₑ along c, 0.60 along a and 0.63 along b, with a harmonic mean of 0.53. Within the layers the mass runs from 0.42 mₑ along c to 0.60 along a, with a harmonic mean of 0.50. Their density-of-states mass, with all bands and valleys, is 1.40 mₑ. At the edge's own wavevector, the next band lies 0.26 eV higher. Among the states within 0.1 eV of the edge, that vertical distance falls to zero.", "Holes, whose edge lies at a point near k = (0.16, 0, 0): 0.61 mₑ along b, 1.29 along a and 1.36 along c, with a harmonic mean of 0.96. Within the layers the mass runs from 1.29 mₑ along a to 1.36 along c, with a harmonic mean of 1.33. Their density-of-states mass, with all bands and valleys, is 1.51 mₑ. At the edge's own wavevector, the next band lies 0.84 eV lower. Among the states within 0.1 eV of the edge, that vertical distance falls to about 0.68 eV.", "Each run chooses its own uniform k-mesh, which here has 320 points, so part of any difference from another run may be the mesh's."], "run_times": {"this_calculation": ["BoltzTraP2, band interpolation and Boltzmann transport (8 atoms, 6 bands, 789 irreducible k-points): 35 s on 4 vCPUs (AMD EPYC)."]}}], "notes_on_the_results": {"notes": ["The remaining notes are on the crystal's structure and ground state.", "Another structure of this formula, a measured one (COD 1100021) in space group P4/nmm, lies 20 meV per atom below the crystal."]}, "run_times": {"this_property": ["Our DFT code, r²SCAN+rVV10 single point with band energies (8 atoms, 54 k-points, bands at 75 k-points): 14 s on 4 vCPUs (AMD EPYC).", "Our DFT code, r²SCAN+rVV10 single point with band energies, 5 runs (8 atoms, 54 k-points): from 10 s (bands at 233 k-points) to 15 s (bands at 272 k-points) on 16 vCPUs (AMD EPYC), summing to 59 s.", "BoltzTraP2, band interpolation and Boltzmann transport (8 atoms, 6 bands, 789 irreducible k-points): 32 s on 4 vCPUs (AMD EPYC).", "Together these used 19 vCPU-minutes."]}}